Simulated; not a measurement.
{"formula": "Ti4BiSb", "space_group": "I4mm", "property": "a calculation that gave no result", "of": {"calculation": "magnetocrystalline anisotropy", "settings": {"functional": "r2SCAN", "self-consistent": false}}, "method": {"name": "magnetocrystalline anisotropy, for the crystal as relaxed in r²SCAN", "program": "dft"}, "notes": ["The remaining notes are on the crystal's structure and ground state.", "r²SCAN can give a metal moments that are too large, or that the real one lacks, and can choose the wrong order."], "structure": {"cell": {"a": 4.043, "c": 14.608}, "sites": [["Ti", "2a", 0, 0, 0], ["Ti", "2a", 0, 0, 0.3227], ["Ti", "4b", 0, 0.5, 0.1543], ["Bi", "2a", 0, 0, 0.8029], ["Sb", "2a", 0, 0, 0.5156]], "relaxed_in": "r²SCAN", "starting_structure": "a calculated one from the Open Quantum Materials Database"}, "ground_state": {"method": "r²SCAN", "program": "dft", "energy_above_hull_meV_per_atom": 20, "magnetic_order": "ferrimagnetic"}, "notes_on_the_results": {"notes": ["The anisotropy is not settled, since the spins' response to spin–orbit coupling could not be solved."]}, "run_times": {"this_calculation": ["r²SCAN single point with force-theorem magnetic anisotropy, stopped by an error (6 atoms, 486 k-points, spin-polarised): 45 s on 16 vCPUs (AMD EPYC)."]}}